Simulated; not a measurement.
{"series": "Gases splitting across Al–O in amorphous LaAlO₃", "what_changes": "the gas", "about": "These values are gathered from the members' own records, and the series may have further members that aren't given here. A pair of members is compared in the methods that have both. The methods disagree on it if two put it in opposite orders, each by more than any stated margin, and it's otherwise too close to tell if one is within that margin. Signs are counted likewise. A percentage is null where the mean size is within the margin. Agreement between methods doesn't show that they're right.", "quantities": [{"quantity": "the lowest top over the free gas, in eV", "methods_and_checks": ["Plane-wave PAW DFT in VASP 6.6.1, at Γ, in periodic amorphous cells with no surface, which a learned potential quenched or annealed and DFT relaxed. The learned potential PET-MAD searched the bonds, and r²SCAN+rVV10 repeated a few. The other methods are single points at its structures. A molecule H–Y splits across a bond M–X, to give M–Y and X–H. It reacts, with no second one to help it, and energies have no zero-point term. A top is a path's highest saddle, and its barrier counts from the lowest minimum found before it, inside the film. A lowest value is among the few bonds that DFT repeated, and a typical one is a mean over about three near the potential's median. Energies over the free gas include the strain of making room in a cell of fixed volume, which a surface would spare, and which can outweigh the bonds' own energies in a dense film or for a large molecule. At a metal, Y usually ends among several cations, of which M is only one and needn't be the nearest, so a film's different bonds can give much the same products. In a silicate X may have no second Si, so that the reaction there cuts no bridge between two Si. These reactions missed our thin check against measurements: the lowest energies of reaction were about 1.1 eV (530%) too low, the measured ones lay between our lowest and typical ones, and one of three orders was wrong. In small molecules all four functionals put such tops about 0.2 eV (15%) under CCSD(T)'s, so their agreement doesn't bound the error. A typical value is also unsure by about 0.2 eV (11 to 27%), from the choice of bonds. In films with a metal, a harder search moved values by up to 0.4 eV (about half their size), and a large molecule's typical ones by far more."], "members": [{"member": "H₂", "note": "Of the 6 bonds studied, the molecule splits at another bond first at 1. M and X stay bonded.", "r²SCAN+rVV10": 0.89, "r²SCAN": 1.0, "rev-vdW-DF2": 0.99, "PBE0-D3(BJ)": 0.82}, {"member": "NH₃", "r²SCAN+rVV10": -0.03, "r²SCAN": 0.26, "rev-vdW-DF2": 0.19, "PBE0-D3(BJ)": -0.17}, {"member": "H₂O", "note": "By the potential, the molecule splits at another bond first at 4 of 24 random bonds, so it may have easier ways to react. M and X stay bonded. It isn't known whether the film goes back to what it was once the gas is taken away.", "r²SCAN+rVV10": -0.33, "r²SCAN": -0.11, "rev-vdW-DF2": -0.08, "PBE0-D3(BJ)": -0.39}, {"member": "CH₃OH", "note": "Of the 5 bonds studied, the molecule splits at another bond first at 1. M and X stay bonded.", "r²SCAN+rVV10": 0.46, "r²SCAN": 0.96, "rev-vdW-DF2": 0.71, "PBE0-D3(BJ)": 0.43}, {"member": "HF", "note": "Of the 5 bonds studied, the molecule falls apart with no barrier once it's put there at 5. The lowest start with no barrier lies about 0.7 eV under the free gas, in r²SCAN+rVV10. By the potential, the molecule splits at another bond first at 7 of 24 random bonds, so it may have easier ways to react."}, {"member": "H₂S", "note": "Of the 5 bonds studied, the molecule falls apart with no barrier once it's put there at 3 and falls apart from a start with the bond already open at 1. The lowest start from which it falls apart lies about 0.9 eV over the free gas, in r²SCAN+rVV10."}, {"member": "HCl", "note": "Of the 5 bonds studied, the molecule falls apart with no barrier once it's put there at 4 and splits at another bond first at 1. The lowest start with no barrier lies about 1.0 eV over the free gas, in r²SCAN+rVV10."}], "agreement": {"margin": 0.1, "all methods": {"on_each_member's_sign": {"agree": 2, "disagree": 1, "too_close_to_tell": 1}, "on_each_pair's_order": {"agree": 5, "disagree": 0, "too_close_to_tell": 1}}, "r²SCAN against r²SCAN+rVV10": {"on_each_member's_sign": {"agree": 3, "disagree": 0, "too_close_to_tell": 1}, "on_each_pair's_order": {"agree": 5, "disagree": 0, "too_close_to_tell": 1}, "mean_difference": 0.28, "mean_absolute_difference_as_percent_of_the_mean_size": 65.5, "mean_absolute_difference_in_changes_between_members_as_percent_of_their_mean_size": 29.9}, "rev-vdW-DF2 against r²SCAN+rVV10": {"on_each_member's_sign": {"agree": 2, "disagree": 0, "too_close_to_tell": 2}, "on_each_pair's_order": {"agree": 6, "disagree": 0}, "mean_difference": 0.205, "mean_absolute_difference_as_percent_of_the_mean_size": 48.0, "mean_absolute_difference_in_changes_between_members_as_percent_of_their_mean_size": 11.6}, "PBE0-D3(BJ) against r²SCAN+rVV10": {"on_each_member's_sign": {"agree": 3, "disagree": 0, "too_close_to_tell": 1}, "on_each_pair's_order": {"agree": 6, "disagree": 0}, "mean_difference": -0.075, "mean_absolute_difference_as_percent_of_the_mean_size": 17.5, "mean_absolute_difference_in_changes_between_members_as_percent_of_their_mean_size": 8.2}}}, {"quantity": "the barrier at the bond with the lowest top, in eV", "methods_and_checks": ["Plane-wave PAW DFT in VASP 6.6.1, at Γ, in periodic amorphous cells with no surface, which a learned potential quenched or annealed and DFT relaxed. The learned potential PET-MAD searched the bonds, and r²SCAN+rVV10 repeated a few. The other methods are single points at its structures. A molecule H–Y splits across a bond M–X, to give M–Y and X–H. It reacts, with no second one to help it, and energies have no zero-point term. A top is a path's highest saddle, and its barrier counts from the lowest minimum found before it, inside the film. A lowest value is among the few bonds that DFT repeated, and a typical one is a mean over about three near the potential's median. Energies over the free gas include the strain of making room in a cell of fixed volume, which a surface would spare, and which can outweigh the bonds' own energies in a dense film or for a large molecule. At a metal, Y usually ends among several cations, of which M is only one and needn't be the nearest, so a film's different bonds can give much the same products. In a silicate X may have no second Si, so that the reaction there cuts no bridge between two Si. These reactions missed our thin check against measurements: the lowest energies of reaction were about 1.1 eV (530%) too low, the measured ones lay between our lowest and typical ones, and one of three orders was wrong. In small molecules all four functionals put such tops about 0.2 eV (15%) under CCSD(T)'s, so their agreement doesn't bound the error. A typical value is also unsure by about 0.2 eV (11 to 27%), from the choice of bonds. In films with a metal, a harder search moved values by up to 0.4 eV (about half their size), and a large molecule's typical ones by far more."], "members": [{"member": "H₂", "note": "Of the 6 bonds studied, the molecule splits at another bond first at 1. M and X stay bonded.", "r²SCAN+rVV10": 0.91, "r²SCAN": 0.9, "rev-vdW-DF2": 0.95, "PBE0-D3(BJ)": 0.89}, {"member": "NH₃", "r²SCAN+rVV10": 0.88, "r²SCAN": 0.87, "rev-vdW-DF2": 0.92, "PBE0-D3(BJ)": 0.83}, {"member": "H₂O", "note": "By the potential, the molecule splits at another bond first at 4 of 24 random bonds, so it may have easier ways to react. M and X stay bonded. It isn't known whether the film goes back to what it was once the gas is taken away.", "r²SCAN+rVV10": 0.05, "r²SCAN": 0.05, "rev-vdW-DF2": 0.04, "PBE0-D3(BJ)": 0.08}, {"member": "CH₃OH", "note": "Of the 5 bonds studied, the molecule splits at another bond first at 1. M and X stay bonded.", "r²SCAN+rVV10": 0.41, "r²SCAN": 0.4, "rev-vdW-DF2": 0.42, "PBE0-D3(BJ)": 0.41}, {"member": "HF", "note": "Of the 5 bonds studied, the molecule falls apart with no barrier once it's put there at 5. By the potential, the molecule splits at another bond first at 7 of 24 random bonds, so it may have easier ways to react."}, {"member": "H₂S", "note": "Of the 5 bonds studied, the molecule falls apart with no barrier once it's put there at 3 and falls apart from a start with the bond already open at 1."}, {"member": "HCl", "note": "Of the 5 bonds studied, the molecule falls apart with no barrier once it's put there at 4 and splits at another bond first at 1."}], "agreement": {"margin": 0.1, "all methods": {"on_each_member's_sign": {"agree": 3, "disagree": 0, "too_close_to_tell": 1}, "on_each_pair's_order": {"agree": 5, "disagree": 0, "too_close_to_tell": 1}}, "r²SCAN against r²SCAN+rVV10": {"on_each_member's_sign": {"agree": 3, "disagree": 0, "too_close_to_tell": 1}, "on_each_pair's_order": {"agree": 5, "disagree": 0, "too_close_to_tell": 1}, "mean_difference": -0.0075, "mean_absolute_difference_as_percent_of_the_mean_size": 1.3, "mean_absolute_difference_in_changes_between_members_as_percent_of_their_mean_size": 1.0}, "rev-vdW-DF2 against r²SCAN+rVV10": {"on_each_member's_sign": {"agree": 3, "disagree": 0, "too_close_to_tell": 1}, "on_each_pair's_order": {"agree": 5, "disagree": 0, "too_close_to_tell": 1}, "mean_difference": 0.02, "mean_absolute_difference_as_percent_of_the_mean_size": 4.4, "mean_absolute_difference_in_changes_between_members_as_percent_of_their_mean_size": 5.9}, "PBE0-D3(BJ) against r²SCAN+rVV10": {"on_each_member's_sign": {"agree": 3, "disagree": 0, "too_close_to_tell": 1}, "on_each_pair's_order": {"agree": 5, "disagree": 0, "too_close_to_tell": 1}, "mean_difference": -0.01, "mean_absolute_difference_as_percent_of_the_mean_size": 4.4, "mean_absolute_difference_in_changes_between_members_as_percent_of_their_mean_size": 8.5}}}, {"quantity": "the lowest energy of reaction, in eV", "methods_and_checks": ["Plane-wave PAW DFT in VASP 6.6.1, at Γ, in periodic amorphous cells with no surface, which a learned potential quenched or annealed and DFT relaxed. The learned potential PET-MAD searched the bonds, and r²SCAN+rVV10 repeated a few. The other methods are single points at its structures. A molecule H–Y splits across a bond M–X, to give M–Y and X–H. It reacts, with no second one to help it, and energies have no zero-point term. A top is a path's highest saddle, and its barrier counts from the lowest minimum found before it, inside the film. A lowest value is among the few bonds that DFT repeated, and a typical one is a mean over about three near the potential's median. Energies over the free gas include the strain of making room in a cell of fixed volume, which a surface would spare, and which can outweigh the bonds' own energies in a dense film or for a large molecule. At a metal, Y usually ends among several cations, of which M is only one and needn't be the nearest, so a film's different bonds can give much the same products. In a silicate X may have no second Si, so that the reaction there cuts no bridge between two Si. These reactions missed our thin check against measurements: the lowest energies of reaction were about 1.1 eV (530%) too low, the measured ones lay between our lowest and typical ones, and one of three orders was wrong. In small molecules all four functionals put such tops about 0.2 eV (15%) under CCSD(T)'s, so their agreement doesn't bound the error. A typical value is also unsure by about 0.2 eV (11 to 27%), from the choice of bonds. In films with a metal, a harder search moved values by up to 0.4 eV (about half their size), and a large molecule's typical ones by far more."], "members": [{"member": "H₂", "note": "M and X stay bonded.", "r²SCAN+rVV10": -0.04, "r²SCAN": 0.08, "rev-vdW-DF2": 0.03, "PBE0-D3(BJ)": -0.22}, {"member": "NH₃", "r²SCAN+rVV10": -0.1, "r²SCAN": 0.2, "rev-vdW-DF2": 0.15, "PBE0-D3(BJ)": -0.27}, {"member": "H₂O", "note": "M and X stay bonded. It isn't known whether the film goes back to what it was once the gas is taken away.", "r²SCAN+rVV10": -1.64, "r²SCAN": -1.41, "rev-vdW-DF2": -1.32, "PBE0-D3(BJ)": -1.66}, {"member": "CH₃OH", "note": "M and X stay bonded.", "r²SCAN+rVV10": -0.63, "r²SCAN": -0.12, "rev-vdW-DF2": -0.32, "PBE0-D3(BJ)": -0.61}, {"member": "HF", "note": "M and X stay bonded.", "r²SCAN+rVV10": -2.16, "r²SCAN": -1.99, "rev-vdW-DF2": -1.78, "PBE0-D3(BJ)": -2.09}, {"member": "H₂S", "note": "M and X stay bonded. With the gas taken from the path's start, the film relaxes to a form 0.30 eV over its first, so energies over the bare film may be too high by as much.", "r²SCAN+rVV10": 0.05, "r²SCAN": 0.49, "rev-vdW-DF2": 0.21, "PBE0-D3(BJ)": -0.26}, {"member": "HCl", "note": "M and X stay bonded.", "r²SCAN+rVV10": -1.54, "r²SCAN": -1.14, "rev-vdW-DF2": -1.36, "PBE0-D3(BJ)": -1.53}], "agreement": {"margin": 0.1, "all methods": {"on_each_member's_sign": {"agree": 4, "disagree": 2, "too_close_to_tell": 1}, "on_each_pair's_order": {"agree": 17, "disagree": 0, "too_close_to_tell": 4}}, "r²SCAN against r²SCAN+rVV10": {"on_each_member's_sign": {"agree": 4, "disagree": 0, "too_close_to_tell": 3}, "on_each_pair's_order": {"agree": 18, "disagree": 0, "too_close_to_tell": 3}, "mean_difference": 0.31, "mean_absolute_difference_as_percent_of_the_mean_size": 35.2, "mean_absolute_difference_in_changes_between_members_as_percent_of_their_mean_size": 16.7}, "rev-vdW-DF2 against r²SCAN+rVV10": {"on_each_member's_sign": {"agree": 4, "disagree": 0, "too_close_to_tell": 3}, "on_each_pair's_order": {"agree": 17, "disagree": 0, "too_close_to_tell": 4}, "mean_difference": 0.239, "mean_absolute_difference_as_percent_of_the_mean_size": 27.1, "mean_absolute_difference_in_changes_between_members_as_percent_of_their_mean_size": 12.2}, "PBE0-D3(BJ) against r²SCAN+rVV10": {"on_each_member's_sign": {"agree": 4, "disagree": 0, "too_close_to_tell": 3}, "on_each_pair's_order": {"agree": 17, "disagree": 0, "too_close_to_tell": 4}, "mean_difference": -0.0829, "mean_absolute_difference_as_percent_of_the_mean_size": 12.7, "mean_absolute_difference_in_changes_between_members_as_percent_of_their_mean_size": 15.3}}}, {"quantity": "a typical top over the free gas, in eV", "methods_and_checks": ["Plane-wave PAW DFT in VASP 6.6.1, at Γ, in periodic amorphous cells with no surface, which a learned potential quenched or annealed and DFT relaxed. The learned potential PET-MAD searched the bonds, and r²SCAN+rVV10 repeated a few. The other methods are single points at its structures. A molecule H–Y splits across a bond M–X, to give M–Y and X–H. It reacts, with no second one to help it, and energies have no zero-point term. A top is a path's highest saddle, and its barrier counts from the lowest minimum found before it, inside the film. A lowest value is among the few bonds that DFT repeated, and a typical one is a mean over about three near the potential's median. Energies over the free gas include the strain of making room in a cell of fixed volume, which a surface would spare, and which can outweigh the bonds' own energies in a dense film or for a large molecule. At a metal, Y usually ends among several cations, of which M is only one and needn't be the nearest, so a film's different bonds can give much the same products. In a silicate X may have no second Si, so that the reaction there cuts no bridge between two Si. These reactions missed our thin check against measurements: the lowest energies of reaction were about 1.1 eV (530%) too low, the measured ones lay between our lowest and typical ones, and one of three orders was wrong. In small molecules all four functionals put such tops about 0.2 eV (15%) under CCSD(T)'s, so their agreement doesn't bound the error. A typical value is also unsure by about 0.2 eV (11 to 27%), from the choice of bonds. In films with a metal, a harder search moved values by up to 0.4 eV (about half their size), and a large molecule's typical ones by far more."], "members": [{"member": "H₂", "note": "It's over 3 bonds. The potential found a path of this reaction's own at only 12 of 24 random bonds. M and X stay bonded at 2 of them.", "r²SCAN+rVV10": 2.26, "r²SCAN": 2.37, "rev-vdW-DF2": 2.31, "PBE0-D3(BJ)": 2.13}, {"member": "NH₃", "note": "It's over 3 bonds. M and X stay bonded at 3 of them. A doubt at one of them: With the gas taken from the path's start, the film relaxes to a form 0.37 eV over its first, so energies over the bare film may be too high by as much, and the barrier off by as much.", "r²SCAN+rVV10": 2.08, "r²SCAN": 2.39, "rev-vdW-DF2": 2.2, "PBE0-D3(BJ)": 1.97}, {"member": "H₂O", "note": "It's over 3 bonds. The potential found a path of this reaction's own at only 9 of 24 random bonds. M and X stay bonded at 1 of them.", "r²SCAN+rVV10": 1.07, "r²SCAN": 1.33, "rev-vdW-DF2": 1.21, "PBE0-D3(BJ)": 1.13}, {"member": "CH₃OH", "note": "It's over 2 bonds. The potential found a path of this reaction's own at only 15 of 24 random bonds. Of the 3 typical bonds studied, the molecule splits at another bond first at 1. M and X stay bonded at 2 of them. A doubt at one of them: The path's own end is only 0.02 eV under its top, so the way on to the products' lowest form may pass higher.", "r²SCAN+rVV10": 2.97, "r²SCAN": 3.45, "rev-vdW-DF2": 3.19, "PBE0-D3(BJ)": 2.75}, {"member": "HF", "note": "Of the 2 typical bonds studied, the molecule falls apart with no barrier once it's put there at 2."}, {"member": "H₂S", "note": "Of the 3 typical bonds studied, the molecule falls apart with no barrier once it's put there at 2 and falls apart from a start with the bond already open at 1."}, {"member": "HCl", "note": "Of the 3 typical bonds studied, the molecule falls apart with no barrier once it's put there at 3."}], "agreement": {"margin": 0.1, "all methods": {"on_each_member's_sign": {"agree": 4, "disagree": 0}, "on_each_pair's_order": {"agree": 5, "disagree": 0, "too_close_to_tell": 1}}, "r²SCAN against r²SCAN+rVV10": {"on_each_member's_sign": {"agree": 4, "disagree": 0}, "on_each_pair's_order": {"agree": 5, "disagree": 0, "too_close_to_tell": 1}, "mean_difference": 0.29, "mean_absolute_difference_as_percent_of_the_mean_size": 13.8, "mean_absolute_difference_in_changes_between_members_as_percent_of_their_mean_size": 19.7}, "rev-vdW-DF2 against r²SCAN+rVV10": {"on_each_member's_sign": {"agree": 4, "disagree": 0}, "on_each_pair's_order": {"agree": 6, "disagree": 0}, "mean_difference": 0.133, "mean_absolute_difference_as_percent_of_the_mean_size": 6.3, "mean_absolute_difference_in_changes_between_members_as_percent_of_their_mean_size": 9.0}, "PBE0-D3(BJ) against r²SCAN+rVV10": {"on_each_member's_sign": {"agree": 4, "disagree": 0}, "on_each_pair's_order": {"agree": 6, "disagree": 0}, "mean_difference": -0.1, "mean_absolute_difference_as_percent_of_the_mean_size": 6.2, "mean_absolute_difference_in_changes_between_members_as_percent_of_their_mean_size": 14.6}}}, {"quantity": "a typical energy of reaction, in eV", "methods_and_checks": ["Plane-wave PAW DFT in VASP 6.6.1, at Γ, in periodic amorphous cells with no surface, which a learned potential quenched or annealed and DFT relaxed. The learned potential PET-MAD searched the bonds, and r²SCAN+rVV10 repeated a few. The other methods are single points at its structures. A molecule H–Y splits across a bond M–X, to give M–Y and X–H. It reacts, with no second one to help it, and energies have no zero-point term. A top is a path's highest saddle, and its barrier counts from the lowest minimum found before it, inside the film. A lowest value is among the few bonds that DFT repeated, and a typical one is a mean over about three near the potential's median. Energies over the free gas include the strain of making room in a cell of fixed volume, which a surface would spare, and which can outweigh the bonds' own energies in a dense film or for a large molecule. At a metal, Y usually ends among several cations, of which M is only one and needn't be the nearest, so a film's different bonds can give much the same products. In a silicate X may have no second Si, so that the reaction there cuts no bridge between two Si. These reactions missed our thin check against measurements: the lowest energies of reaction were about 1.1 eV (530%) too low, the measured ones lay between our lowest and typical ones, and one of three orders was wrong. In small molecules all four functionals put such tops about 0.2 eV (15%) under CCSD(T)'s, so their agreement doesn't bound the error. A typical value is also unsure by about 0.2 eV (11 to 27%), from the choice of bonds. In films with a metal, a harder search moved values by up to 0.4 eV (about half their size), and a large molecule's typical ones by far more."], "members": [{"member": "H₂", "note": "It's over 3 bonds. The potential found a path of this reaction's own at only 12 of 24 random bonds. M and X stay bonded at 2 of them.", "r²SCAN+rVV10": 1.61, "r²SCAN": 1.73, "rev-vdW-DF2": 1.68, "PBE0-D3(BJ)": 1.41}, {"member": "NH₃", "note": "It's over 3 bonds. M and X stay bonded at 3 of them. A doubt at one of them: With the gas taken from the path's start, the film relaxes to a form 0.37 eV over its first, so energies over the bare film may be too high by as much, and the barrier off by as much.", "r²SCAN+rVV10": 1.46, "r²SCAN": 1.77, "rev-vdW-DF2": 1.57, "PBE0-D3(BJ)": 1.35}, {"member": "H₂O", "note": "It's over 3 bonds. The potential found a path of this reaction's own at only 9 of 24 random bonds. M and X stay bonded at 1 of them.", "r²SCAN+rVV10": 0.31, "r²SCAN": 0.59, "rev-vdW-DF2": 0.43, "PBE0-D3(BJ)": 0.42}, {"member": "CH₃OH", "note": "It's over 3 bonds. The potential found a path of this reaction's own at only 15 of 24 random bonds. M and X stay bonded at 3 of them.", "r²SCAN+rVV10": 1.96, "r²SCAN": 2.46, "rev-vdW-DF2": 2.11, "PBE0-D3(BJ)": 1.91}, {"member": "HF", "note": "It's over 2 bonds. The potential found a path of this reaction's own at only 7 of 24 random bonds. M and X stay bonded at 2 of them. A doubt at one of them: With the gas taken from the path's start, the film relaxes to a form 0.95 eV over its first, so energies over the bare film may be too high by as much. A doubt at one of them: With the gas taken from the path's start, the film relaxes to a form 0.36 eV over its first, so energies over the bare film may be too high by as much.", "r²SCAN+rVV10": -0.55, "r²SCAN": -0.36, "rev-vdW-DF2": -0.35, "PBE0-D3(BJ)": -0.38}, {"member": "H₂S", "note": "It's over 3 bonds. The potential found a path of this reaction's own at only 10 of 24 random bonds. M and X stay bonded at 2 of them. A doubt at one of them: With the gas taken from the path's start, the film relaxes to a form 1.17 eV over its first, so energies over the bare film may be too high by as much. A doubt at one of them: With the gas taken from the path's start, the film relaxes to a form 0.77 eV over its first, so energies over the bare film may be too high by as much.", "r²SCAN+rVV10": 1.96, "r²SCAN": 2.38, "rev-vdW-DF2": 2.02, "PBE0-D3(BJ)": 1.63}, {"member": "HCl", "note": "It's over 3 bonds. The potential found a path of this reaction's own at only 9 of 24 random bonds. M and X stay bonded at 3 of them. A doubt at one of them: With the gas taken from the path's start, the film relaxes to a form 1.38 eV over its first, so energies over the bare film may be too high by as much.", "r²SCAN+rVV10": 0.75, "r²SCAN": 1.12, "rev-vdW-DF2": 0.8, "PBE0-D3(BJ)": 0.63}], "agreement": {"margin": 0.1, "all methods": {"on_each_member's_sign": {"agree": 7, "disagree": 0}, "on_each_pair's_order": {"agree": 19, "disagree": 0, "too_close_to_tell": 2}}, "r²SCAN against r²SCAN+rVV10": {"on_each_member's_sign": {"agree": 7, "disagree": 0}, "on_each_pair's_order": {"agree": 19, "disagree": 0, "too_close_to_tell": 2}, "mean_difference": 0.313, "mean_absolute_difference_as_percent_of_the_mean_size": 25.5, "mean_absolute_difference_in_changes_between_members_as_percent_of_their_mean_size": 14.5}, "rev-vdW-DF2 against r²SCAN+rVV10": {"on_each_member's_sign": {"agree": 7, "disagree": 0}, "on_each_pair's_order": {"agree": 20, "disagree": 0, "too_close_to_tell": 1}, "mean_difference": 0.109, "mean_absolute_difference_as_percent_of_the_mean_size": 8.8, "mean_absolute_difference_in_changes_between_members_as_percent_of_their_mean_size": 5.8}, "PBE0-D3(BJ) against r²SCAN+rVV10": {"on_each_member's_sign": {"agree": 7, "disagree": 0}, "on_each_pair's_order": {"agree": 19, "disagree": 0, "too_close_to_tell": 2}, "mean_difference": -0.0757, "mean_absolute_difference_as_percent_of_the_mean_size": 12.7, "mean_absolute_difference_in_changes_between_members_as_percent_of_their_mean_size": 18.7}}}]}